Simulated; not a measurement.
{"formula": "Ba2LaTaO6", "space_group": "P2_1/c", "property": "point defect", "of": {"defect": "O vacancy", "site": ["O", "4e", 0.2029, 0.0045, 0.2737]}, "method": {"name": "r²SCAN supercell at one k-point, searched from several starting structures in PBEsol, corrected for its size, and set against HSE06's band edges", "program": "VASP 6.6.1, with our DFT code for the band edges and the permittivity, and pydefect 0.10.1 for the correction", "known_error": "Seven anion vacancies' levels were 0.6 eV from measured ones on average; formation energies were 0.5 eV off for Schottky and Frenkel pairs, nearly all in halides, and a like calculation of neutral oxygen vacancies was 0.8 eV off."}, "notes": ["Charges from +2 to 0 were calculated, in a supercell of 80 atoms whose images lie 12.2 Å apart. There, at one mean-value k-point, away from Γ, VASP relaxed nine defect structures with PBEsol, and then, with r²SCAN, the best at each charge that the defect held. A relaxation stops, often at its first step in the second functional, once it is predicted to gain under 4 meV more in the first or 8 meV in the second, and that gain is counted. One that runs out of steps may have up to 50 meV left. The size correction (after Kumagai and Oba) uses a static permittivity of 31 to 47 by axis. Of three sites it is on the one that is lowest at a charge of +2, by 0.02 and 0.03 eV in PBEsol. Its other charges were started only there, and on another site its levels may differ.", "In such a compound of Ta, HSE06's gap may be too wide as well as too narrow, and the levels' depths err with it. The edges' error also passes into the formation energies of charged states, and of those with a shallow or localised carrier.", "The remaining notes are on the crystal's structure and ground state.", "In a wide-gap oxide of Ti, V, Nb, Ta, Mo or W, the gap in r²SCAN is typically 0 to 15% below the measured edge of absorption, by our tests."], "caution": "Some of these results are doubtful; see the notes after them.", "values": {"host_band_gap_eV": 5.09, "stable_charges": [2, 1, 0], "further_charges_may_be_stable": true, "transition_levels": [{"charges": "+2/+1", "above_valence_band_eV": 3.59, "below_conduction_band_eV": 1.5}, {"charges": "+1/0", "above_valence_band_eV": 4.43, "below_conduction_band_eV": 0.66}], "formation_energy_with_fermi_level_at_valence_band_top_eV": {"+2": -6.63, "+1": -3.04, "0": 1.39}, "formation_energy_with_fermi_level_in_mid_gap_eV": -1.54, "growth_for_these_energies": {"favours_the_defect": "most", "chemical_potentials_from_elements_at_0_K_eV": {"O": -5.39}, "in_equilibrium_with": ["elemental Ta", "solid BaO from the Materials Project", "solid BaLa₂O₄ from the Materials Project"]}, "opposite_growth": {"chemical_potentials_from_elements_at_0_K_eV": {"O": -1.1}, "in_equilibrium_with": ["O₂ gas at 1000 K and 1 bar"], "adds_to_formation_energy_eV": 4.29}, "unpaired_electrons": {"+2": 0, "+1": 1, "0": 0}, "capture_of_a_carrier": {"charge_before": 1, "captures": "hole", "zero_phonon_line_eV": 3.59, "relaxation_energy_eV": 0.96, "mean_phonon_energy_meV": 48, "huang_rhys_factor": 20.1, "classical_barrier_to_nonradiative_capture_eV": 1.8, "emission_peak_if_radiative_eV": 2.63, "emission_width_at_300_K_eV": 0.59}}, "structure": {"cell": {"a": 6.165, "b": 6.097, "c": 10.537, "beta": 125.15}, "sites": [["Ba", "4e", 0.2585, 0.0067, 0.752], ["La", "2a", 0, 0, 0], ["Ta", "2d", 0.5, 0, 0.5], ["O", "4e", 0.2029, 0.0045, 0.2737], ["O", "4e", 0.3053, 0.7222, 0.0387], ["O", "4e", 0.3227, 0.2395, 0.5391]], "relaxed_in": "r²SCAN", "starting_structure": "a calculated one from the Materials Project"}, "ground_state": {"method": "r²SCAN", "program": "our DFT code", "energy_above_hull_meV_per_atom": 0, "magnetic_order": "none"}, "notes_on_the_results": {"notes": ["Aligned by the mean electrostatic potential, HSE06's valence-band top lies 0.72 eV below r²SCAN's, and its conduction-band bottom 0.23 eV above r²SCAN's, whose gap is 4.15 eV with the supercell's settings. These values leave out spin–orbit coupling, which narrows the ground state's gap by 0.02 eV. Unless it is said below, a deep level stays put while those edges move, so its depth changes by that edge's shift.", "At a charge of +2, its nearest Ta (at first 2.00 Å away) moves about 0.1 Å outwards, and its nearest La (at first 2.39 Å away) moves about 0.05 Å outwards. At a charge of +1, with one unpaired electron and 55% of the atoms' spin on one Ta, one La and one Ba, its nearest Ta (at first 2.00 Å away) moves about 0.1 Å outwards, and its nearest La (at first 2.39 Å away) moves about 0.05 Å outwards. At a charge of 0, its nearest Ta (at first 2.00 Å away) moves by under 0.05 Å on average, and its nearest La (at first 2.39 Å away) moves by under 0.05 Å on average.", "At a charge of +1 the defect can capture a hole from the valence-band top, which frees 3.59 eV. The atoms then move, by 4.0 amu^½ Å in mass-weighted distance, and give 0.96 eV to phonons, so the emission peaks at 2.63 eV. Of that relaxation, 0.30 eV is the correction for the cell's size, mostly for the ions' polarisation beyond it. The motion and its forces are only those within the cell. By the forces that set off that motion, the phonons' mean energy is 48 meV, and so the Huang–Rhys factor is 20. That makes the band 0.50 eV wide at half its height in the cold, and 0.59 eV at 300 K. The two states' parabolas cross 1.8 eV up, which is the classical barrier to capture without light. Any error in HSE06's gap passes into these energies. Stiff modes rule the phonons' mean energy, so the Huang–Rhys factor is a lower bound. The hole is taken from its band's edge, though by this method it first traps itself in this crystal, by 0.67 eV, which would lower the zero-phonon line by as much. In our tests in GaN, this method's emission peaks were 0.15 to 0.9 eV too low.", "No run was made at a negative charge, since the search stops where PBEsol shows no level of the defect's own for more electrons, so such a state isn't ruled out.", "O₂ is taken as no richer than at 1000 K and 1 bar, and all else is at 0 K. With the Fermi level less than 3.32 eV above the valence-band top its energy is below zero, so it would form until it had pushed the Fermi level back."]}, "run_times": {"this_property": ["Our DFT code, r²SCAN single point (20 atoms, 36 k-points): 9 s on 4 vCPUs (AMD EPYC).", "Our DFT code, r²SCAN single point (20 atoms, 108 k-points): 12 s on 16 vCPUs (AMD EPYC).", "Our DFT code, HSE06 single point with band energies (20 atoms, 18 k-points, bands at 4 k-points): 1.7 min on 16 vCPUs (AMD EPYC).", "Our DFT code, r²SCAN single point with band energies (20 atoms, 75 k-points, bands at 4 k-points): 13 s on 4 vCPUs (AMD EPYC).", "Our DFT code, r²SCAN DFPT Γ-point phonons, permittivity and Born charges with their ground state (20 atoms, 36 k-points, further k-points of its own for the field's response): 80 s on 16 vCPUs (AMD EPYC).", "pydefect, finite-size charge corrections, 10 runs: 2 to 3 s each on 4 vCPUs, summing to 22 s.", "Its runs, timed or not, include those on the perfect crystal, and any on an element, but not those behind its hull of competing phases."]}}